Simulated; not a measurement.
{"formula": "Ra3In2Bi4", "space_group": "C2/m", "property": "electric field gradients and quadrupole couplings", "method": {"name": "r²SCAN+rVV10", "program": "dft", "known_error": "In our tests on 74 crystals, 83 quadrupole couplings of various elements lay typically 10% from the measured ones, and within 25% four times in five, though small ones can be far off."}, "notes": ["The gradients are for atoms at rest. Vzz is the tensor's principal value of largest size. A coupling is the size of eQVzz/h, for the isotope's tabulated quadrupole moment Q (Stone, IAEA, INDC(NDS)-0833, 2021, and for Bi arXiv:2503.19488). A site's number counts its element's sites in the structure's order. The gradients are calculated with harder PAW data than usual, which can change the gradients at elements other than Bi by about a tenth.", "Spin–orbit coupling is left out, which can move the gradients at and beside In and Bi. In our tests it moved some heavy elements' by next to nothing, and Bi's in Bi₂Se₃ by over half.", "The remaining notes are on the crystal's structure and ground state.", "Nearly all the compounds of Ra from which the hull is built are copies of like elements' compounds, so a missing competing phase is likelier than usual."], "values": {"sites": {"Ra1": {"Vzz_1e21_V_per_m2": 9.23, "asymmetry": 0.14}, "Ra2": {"Vzz_1e21_V_per_m2": 7.8, "asymmetry": 0.15}, "In": {"Vzz_1e21_V_per_m2": -5.1, "asymmetry": 0.25, "isotope": "115In", "quadrupole_coupling_size_MHz": 95.3, "highest_NQR_line_MHz": 15.8}, "Bi1": {"Vzz_1e21_V_per_m2": -31.2, "asymmetry": 0.8, "Vzz_axis": "at 70° to its shortest bond (to In)", "isotope": "209Bi", "quadrupole_coupling_size_MHz": 318, "highest_NQR_line_MHz": 50.2}, "Bi2": {"Vzz_1e21_V_per_m2": 89.1, "asymmetry": 0.35, "Vzz_axis": "at 20° to its shortest bond (to In)", "isotope": "209Bi", "quadrupole_coupling_size_MHz": 910, "highest_NQR_line_MHz": 150}}}, "structure": {"cell": {"a": 18.278, "b": 4.97, "c": 8.52, "beta": 109.07}, "sites": [["Ra", "2a", 0, 0, 0], ["Ra", "4i", 0.1339, 0, 0.5642], ["In", "4i", 0.333, 0, 0.018], ["Bi", "4i", 0.2139, 0, 0.2018], ["Bi", "4i", 0.4818, 0, 0.2976]], "relaxed_in": "r²SCAN+rVV10", "starting_structure": "a guess, made by putting other elements into another crystal's structure, with its cell estimated from like compounds, by learned potentials and a fit to DFT's volumes"}, "ground_state": {"method": "r²SCAN+rVV10", "program": "dft", "energy_above_hull_meV_per_atom": 0, "magnetic_order": "none"}, "notes_on_the_results": {"notes": ["By Löwdin's projections, Bi1's p orbital along the axis of Vzz holds 1.27 electrons, and the two across it 1.16 each on average; Bi2's p orbital along the axis of Vzz holds 0.93 electrons, and the two across it 1.33 each on average. These counts move charge from anions to cations, so they compare only between sites with like neighbours, and to about 0.03 electron. In our tests such counts followed large changes of a gradient, but not always those of about 10%.", "At Ra1, Ra2 and In, a coarser mesh of k-points may change the gradient by up to a quarter, or by 0.04 × 10²¹ V/m² where it is small."]}, "run_times": {"this_property": ["r²SCAN+rVV10 single point with electric field gradients, 2 runs (9 atoms, 800 eV cutoff): 73 s (600 k-points) and 5.5 min (1,250 k-points) on 16 vCPUs.", "r²SCAN+rVV10 single point (9 atoms, 270 k-points): 37 s on 16 vCPUs (Intel Xeon).", "Together these used 1.9 vCPU-hours."]}}